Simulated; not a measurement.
{"formula": "TaVRh2", "space_group": "P4/mmm", "property": "plasma frequency and Fermi velocity", "method": {"name": "r²SCAN", "program": "The DFT code and BoltzTraP2 26.3.1", "known_error": "In our tests on 28 metals, its plasma frequencies missed the measured ones by 13% in the median and were mostly too high, most of all in the magnets Fe and FeSn, at 1.7 and 2.6 times the measured."}, "notes": ["BoltzTraP2 interpolated the bands from 7293 irreducible k-points. The sums over the Fermi surface are at 300 K, without spin–orbit coupling, averaged over magnetic domains. The plasma frequency is Drude's, unscreened. All electrons are taken to have one mean free path λ, which isn't calculated. Correlations that make electrons heavier are left out.", "These are the figures of the magnetic order that is given, and can change much with that order.", "The remaining notes are on the crystal's structure and ground state.", "A non-collinear magnetic order, of which none was calculated, may be lower.", "r²SCAN can give a metal moments that are too large, or that the real one lacks, and can choose the wrong order."], "caution": "The crystal's structure or ground state is in some doubt; see the notes after the results.", "values": {"plasma_frequency_eV": 4.41, "rms_fermi_velocity_1e5_m_per_s": 4.55, "resistivity_times_mean_free_path_1e-16_ohm_m2": 12.8, "lowest_plasma_frequency_eV": 3.19, "highest_plasma_frequency_eV": 4.91, "resistivity_times_mean_free_path_along_best_axis_1e-16_ohm_m2": 10.4, "resistivity_times_mean_free_path_along_worst_axis_1e-16_ohm_m2": 23.7}, "structure": {"cell": {"a": 2.824, "c": 7.314}, "sites": [["Ta", "1a", 0, 0, 0], ["V", "1b", 0, 0, 0.5], ["Rh", "2h", 0.5, 0.5, 0.2715]], "relaxed_in": "r²SCAN", "starting_structure": "a calculated one from the Alexandria database"}, "ground_state": {"method": "r²SCAN", "program": "dft", "energy_above_hull_meV_per_atom": 58, "magnetic_order": "antiferromagnetic"}, "notes_on_the_results": {"notes": ["The plasma frequency is 4.91 eV in the ab plane and 3.19 along c, with a root mean square of 4.41. On their own k-mesh, these sums have 0.52 states per eV and atom at the Fermi level.", "The resistivity times λ is 10.4 × 10⁻¹⁶ Ω m² in the ab plane and 23.7 along c, with a harmonic mean of 12.8.", "The remaining notes are on the crystal's structure and ground state.", "In its magnetic order, a distortion shifts atoms by up to 0.05 Å, which is averaged out in the structure that is given."]}, "run_times": {"this_property": ["r²SCAN single point with band energies, 44 runs (16 atoms, 864 k-points, spin-polarised): from 41 s (bands at 72 k-points) to 2.4 min (bands at 268 k-points) on 16 vCPUs, summing to 67 min.", "BoltzTraP2, band interpolation and Boltzmann transport, 5 runs (16 atoms, 34 bands): from 5 s (72 irreducible k-points) to 54 s (2,736 irreducible k-points) on 4 vCPUs (AMD EPYC), summing to 86 s.", "BoltzTraP2, band interpolation and Boltzmann transport (16 atoms, 34 bands, 7,293 irreducible k-points): 3.1 min on 32 vCPUs (Intel Xeon).", "Together these used 20 vCPU-hours."]}}